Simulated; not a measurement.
{"formula": "Bi14MoO24", "space_group": "P1", "property": "refractive index and optical absorption", "method": {"name": "r²SCAN with spin–orbit coupling, by independent particles, with the shift that would give HSE06's gap without the coupling, and without excitons, local fields or phonons", "program": "dft", "known_error": "In our tests it missed 15 measured gaps of compounds of Tl, Pb or Bi by 0.4 eV on average, mostly too low, and eight refractive indices were 4% too high."}, "notes": ["Each transition is smeared by 0.1 eV, which limits how well an onset is placed.", "The onsets share the error of HSE06's gap. In our tests on 25 oxides of early transition metals to which it gave 2 to 4 eV, HSE06 missed the measured gap, mostly an edge of absorption, by 0.4 eV on average, and was usually too wide.", "The remaining notes are on the crystal's structure and ground state.", "With spin–orbit coupling a gap in r²SCAN is usually too narrow, so it needn't be nearer the real one than the gap without."], "caution": "The crystal's structure or ground state is in some doubt; see the notes after the results.", "values": {"refractive_index_at_long_wavelengths": 2.32, "electronic_permittivity": 5.4, "refractive_index_at_589_nm": 2.44, "refractive_index_at_589_nm_by_polarisation": {"at 15° from b": 2.43, "at 6° from a": 2.43, "at 22° from c": 2.45}, "birefringence_at_long_wavelengths": 0.017, "birefringence_at_589_nm": 0.02, "abbe_number": 15, "onset_of_direct_absorption_at_1_per_μm_eV": 3.61, "onset_above_band_gap_eV": 0.13, "onset_of_direct_absorption_at_10_per_μm_eV": 3.89, "direct_absorption_at_589_nm_per_μm": 0, "efficiency_of_an_ideal_solar_cell_0.5_μm_thick_by_direct_absorption_percent": 0.9}, "structure": {"cell": {"a": 8.767, "b": 8.793, "c": 10.585, "alpha": 65.77, "beta": 65.8, "gamma": 89.85}, "sites": [["Bi", "1a", 0, 0, 0], ["Bi", "1a", 0.0249, 0.4947, 0.6617], ["Bi", "1a", 0.1157, 0.9342, 0.3539], ["Bi", "1a", 0.1979, 0.4081, 0.9973], ["Bi", "1a", 0.25, 0.8349, 0.6611], ["Bi", "1a", 0.3368, 0.339, 0.3229], ["Bi", "1a", 0.4061, 0.8055, 0.0034], ["Bi", "1a", 0.5345, 0.7504, 0.318], ["Bi", "1a", 0.5992, 0.2128, -0.0007], ["Bi", "1a", 0.6788, 0.7156, 0.6681], ["Bi", "1a", 0.745, 0.1459, 0.3212], ["Bi", "1a", 0.8145, 0.6225, 0.9784], ["Bi", "1a", 0.9042, 0.0591, 0.6675], ["Bi", "1a", 0.942, 0.5545, 0.3175], ["Mo", "1a", 0.4839, 0.3031, 0.6315], ["O", "1a", 0.0099, 0.8743, 0.8229], ["O", "1a", 0.0727, 0.5807, 0.816], ["O", "1a", 0.0896, 0.399, 0.4183], ["O", "1a", 0.1386, 0.7688, 0.1698], ["O", "1a", 0.1646, 0.0316, 0.5088], ["O", "1a", 0.226, 0.7328, 0.5081], ["O", "1a", 0.2713, 0.209, 0.6973], ["O", "1a", 0.2882, 0.2733, 0.1709], ["O", "1a", 0.3545, 0.6484, 0.9067], ["O", "1a", 0.4717, 0.9462, 0.1619], ["O", "1a", 0.4674, 0.6065, 0.1565], ["O", "1a", 0.4873, 0.4663, 0.6887], ["O", "1a", 0.581, 0.3951, 0.4268], ["O", "1a", 0.5886, 0.9032, 0.4164], ["O", "1a", 0.5984, 0.1497, 0.7002], ["O", "1a", 0.645, 0.2733, 0.1527], ["O", "1a", 0.711, 0.8171, 0.8247], ["O", "1a", 0.769, 0.516, 0.8177], ["O", "1a", 0.7994, 0.7841, 0.1472], ["O", "1a", 0.8468, 0.1549, 0.9057], ["O", "1a", 0.8663, 0.9766, 0.5079], ["O", "1a", 0.9229, 0.6742, 0.5084], ["O", "1a", 0.9603, 0.0917, 0.1755], ["O", "1a", 0.9832, 0.4619, 0.1449]], "relaxed_in": "r²SCAN", "starting_structure": "a calculated one from the Materials Project"}, "ground_state": {"method": "r²SCAN", "program": "dft", "energy_above_hull_meV_per_atom": 0, "magnetic_order": "none"}, "notes_on_the_results": {"notes": ["Every transition is moved up by 0.64 eV, which without the coupling would make the least direct gap 3.86 eV, as in HSE06. The coupling narrows r²SCAN's least direct gap by 0.34 eV, to 2.88 eV, which the shift makes 3.53 eV. It narrows r²SCAN's band gap by 0.32 eV, and the same change turns the 3.80 eV in HSE06 into 3.48 eV.", "The polarisations' onsets lie close together: their spread, from where one reaches 1 per μm to where all do, is 0.04 eV.", "Up to 11 eV, the mean ε₂, smoothed, has peaks of 6.9 at 5.1 eV and 6.2 at 8.1 eV.", "Without the coupling, by the same functional and shift, absorption would reach 1 per μm at 3.94 eV, which is 0.14 eV above its band gap of 3.80 eV; the index at 589 nm would be 2.37; the Abbe number would be 18.5; a film's efficiency would be 0.1%.", "The remaining notes are on the crystal's structure and ground state.", "The ground state's band edges weren't searched for again with spin–orbit coupling, so its gap with that may be too wide.", "Without spin–orbit coupling, a wide gap in r²SCAN of an oxide of Bi is typically within about 10% of the measured edge of absorption."]}, "run_times": {"this_property": ["r²SCAN single point (39 atoms, 3×3×3 k-mesh): 89 s on 4 vCPUs (AMD EPYC 9R14).", "r²SCAN single point (39 atoms, 72 k-points): 70 s on 16 vCPUs (Intel Xeon).", "HSE06 single point with band energies (39 atoms, 12 k-points, bands at 10 k-points): 3.6 min on 32 vCPUs (Intel Xeon).", "r²SCAN+SOC single point with band energies (39 atoms, 3×3×3 k-mesh, with a search for the band edges over many further k-points): 99 s on 16 vCPUs (AMD EPYC).", "r²SCAN+SOC single point with independent-particle optics (39 atoms, 12 k-points, 96-point k-mesh for the optics, 276 empty bands): 61 min on 32 vCPUs (AMD EPYC).", "r²SCAN single point with independent-particle optics, 2 runs (39 atoms, 138 empty bands): 7.1 min (12 k-points, 96-point k-mesh for the optics) and 23 min (36 k-points) on 16 vCPUs (AMD EPYC).", "Together these used 43 vCPU-hours."]}}